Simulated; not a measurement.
{"formula": "KBr", "space_group": "Fm-3m", "property": "Seebeck coefficient against doping and temperature", "of": {"carriers": "holes"}, "method": {"name": "Boltzmann equation at a constant relaxation time, on r²SCAN's bands with spin–orbit coupling and without rVV10", "program": "The DFT code and BoltzTraP2 26.3.1", "known_error": "In our only tests with gaps over 1 eV in r²SCAN, on three oxides and TiCoSb, whose gaps reach 2.2 eV, it fell short of all 14 measured coefficients, typically by a third."}, "notes": ["BoltzTraP2 interpolated the bands from 49 k-points that symmetry leaves distinct, and misses further points near the edges by about 1 meV.", "Each mass is that of one parabolic band with as many holes and the same conductivity or Seebeck coefficient.", "While one sign of carrier conducts, the coefficient depends on how the relaxation time changes with energy, and not on its length. The second set of values has scattering in proportion to the density of states, which in doped crystals missed measurements by more, nearly always falling short, and sometimes had the wrong sign.", "Doping only moves the Fermi level in the static crystal's bands, which is crude at 10²¹ per cm³. Phonon drag and polarons are left out, and whether the crystal can be so doped or so heated isn't calculated.", "The remaining notes are on the crystal's structure and ground state.", "The gap of a halide in r²SCAN+rVV10 is typically 25 to 35% too narrow, by our tests."], "caution": "Some of these results are doubtful; see the notes after them.", "structure": {"cell": {"a": 6.54}, "sites": [["K", "4a", 0, 0, 0], ["Br", "4b", 0.5, 0.5, 0.5]], "relaxed_in": "r²SCAN+rVV10", "starting_structure": "a measured one from the Crystallography Open Database"}, "values": {"net_doping_per_cm3": [1e+18, 1e+19, 1e+20, 1e+21], "seebeck_coefficient_microvolt_per_K": {"300 K": [653, 455, 262, 101], "600 K": [752, 553, 357, 174], "900 K": [810, 612, 414, 224]}, "seebeck_coefficient_with_scattering_by_density_of_states_microvolt_per_K": {"300 K": [594, 396, 205, 53], "600 K": [684, 486, 289, 107], "900 K": [740, 541, 344, 153]}, "conductivity_over_relaxation_time_1e18_per_ohm_m_s": {"300 K": [0.011, 0.11, 1.1, 9.5], "600 K": [0.009, 0.09, 0.89, 8.1], "900 K": [0.007, 0.07, 0.7, 6.4]}, "fermi_level_below_the_valence_band_top_eV": {"300 K": [-0.13, -0.07, -0.01, 0.09], "600 K": [-0.33, -0.21, -0.09, 0.06], "900 K": [-0.55, -0.37, -0.19, 0.0]}, "conductivity_mass_in_electron_masses": {"300 K": [2.6, 2.6, 2.6, 3.0], "600 K": [3.1, 3.1, 3.2, 3.5], "900 K": [4.0, 4.0, 4.0, 4.4]}, "seebeck_mass_in_electron_masses": {"300 K": [3.4, 3.5, 3.5, 3.6], "600 K": [3.7, 3.7, 3.7, 3.8], "900 K": [3.9, 3.9, 3.9, 3.9]}, "highest_power_factor_over_relaxation_time_1e10_W_per_m_K2_s": {"300 K": 10, "600 K": 25, "900 K": 32}, "doping_at_that_power_factor_per_cm3": {"300 K": 5e+20, "600 K": 1e+21, "900 K": 1e+21}, "seebeck_coefficient_at_that_power_factor_microvolt_per_K": {"300 K": 139, "600 K": 174, "900 K": 224}, "gap_of_these_bands_eV": 5.0}, "ground_state": {"method": "r²SCAN+rVV10", "program": "dft", "energy_above_hull_meV_per_atom": 0, "magnetic_order": "none"}, "notes_on_the_results": {"notes": ["The bands have a gap of 5.00 eV, against a gap of 5.16 eV without spin–orbit coupling. Without spin–orbit coupling the ground state has a narrower gap, of 5.05 eV, but these bands' own was kept.", "Within 0.3 eV of their top, the valence bands have maxima at Γ (one valley, shared by 2 bands).", "The highest power factor is sought among the dopings of 10¹⁷ to 10²¹ per cm³ that give the coefficient the carriers' own sign, and leave the Fermi level within 0.5 eV of the gap. At 600 and 900 K it is still rising at one of those limits.", "The remaining notes are on the crystal's structure and ground state.", "Learned potentials relaxed some other structures of this formula and put them higher, and DFT didn't calculate them, so one may still be lower."]}, "run_times": {"this_property": ["r²SCAN single point, 2 runs (2 atoms): 4 s (5×5×5 k-mesh) and 4 s (8×8×8 k-mesh) on 4 vCPUs (AMD EPYC).", "r²SCAN single point with band energies, 2 runs (2 atoms, 5×5×5 k-mesh): 3 s (bands at 2 k-points) and 4 s (bands at 47 k-points) on 4 vCPUs (AMD EPYC).", "r²SCAN+SOC single point with band energies, 3 runs (2 atoms, 5×5×5 k-mesh): from 5 s (bands at 34 k-points) to 7 s (bands at 29 k-points) on 4 vCPUs (AMD EPYC), summing to 18 s.", "BoltzTraP2, band interpolation and Boltzmann transport (2 atoms, 4 bands, 49 irreducible k-points): 5 s on 4 vCPUs (AMD EPYC).", "BoltzTraP2, band interpolation and search for valleys (2 atoms, 4 bands, 49 irreducible k-points): 3 s on 4 vCPUs (AMD EPYC).", "Together these used 2.7 vCPU-minutes."]}}